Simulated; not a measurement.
{"formula": "La20Cu9O40", "space_group": "P-1", "property": "effective masses", "method": {"name": "r²SCAN without spin–orbit coupling or phonons, as the bare bands' conductivity masses, averaged over each edge's carriers at 300 K", "program": "The DFT code and BoltzTraP2 26.3.1"}, "notes": ["A carrier's mass is the harmonic mean over directions.", "The distance to the next band is the least at one k-point, among the states within 0.1 eV of the edge.", "The moments are held in their order, which a real crystal may have lost at 300 K. Another order, even of nearly the same energy, can halve or double a heavy mass.", "Values are capped at 50 mₑ. A heavier mass is only rough, and the interpolation's noise can make it far too light.", "The calculated cell is nearly 20 copies of a smaller one. That folds the bands, so the next band can be the same one, brought from another wavevector.", "The remaining notes are on the crystal's structure and ground state.", "r²SCAN can choose the wrong magnetic order, or give one to a crystal that really has none."], "caution": "Some of these results are doubtful; see the notes after them.", "values": {"electron_mass_mₑ": 5.2, "electron_masses_by_direction_mₑ": {"at 4° from [110]": 2.9, "at 5° from [101]": 4.5, "at 7° from [1−1−1]": "over 50"}, "electron_density_of_states_mass_mₑ": 6.6, "effective_density_of_conduction_states_at_300_K_per_cm3": 4.3e+20, "distance_to_the_next_conduction_band_of_its_spin_eV": 0.0, "hole_mass_mₑ": 6.9, "hole_masses_by_direction_mₑ": {"at 4° from [110]": 2.7, "at 7° from the normal to the ab plane": 20, "at 9° from [1−10]": "over 50"}, "hole_density_of_states_mass_mₑ": 8.2, "effective_density_of_valence_states_at_300_K_per_cm3": 5.9e+20, "distance_to_the_next_valence_band_of_its_spin_eV": 0.0}, "structure": {"cell": {"a": 8.925, "b": 10.328, "c": 11.635, "alpha": 99.56, "beta": 109.8, "gamma": 104.05}, "sites": [["La", "2i", 0.0101, 0.3107, 0.9796], ["La", "2i", 0.0162, 0.7989, 0.4879], ["La", "2i", 0.1745, 0.5817, 0.3203], ["La", "2i", 0.1847, 0.0874, 0.8166], ["La", "2i", 0.2031, 0.7002, 0.7703], ["La", "2i", 0.2227, 0.2142, 0.287], ["La", "2i", 0.3769, 0.9837, 0.109], ["La", "2i", 0.381, 0.4907, 0.6167], ["La", "2i", 0.4064, 0.1106, 0.5798], ["La", "2i", 0.4218, 0.6125, 0.0893], ["Cu", "1a", 0, 0, 0], ["Cu", "2i", 0.202, 0.8998, 0.301], ["Cu", "2i", 0.1999, 0.3998, 0.8003], ["Cu", "2i", 0.4, 0.2979, 0.0988], ["Cu", "2i", 0.4017, 0.8032, 0.601], ["O", "2i", 0.0015, 0.2426, 0.7424], ["O", "2i", 0.0615, 0.5374, 0.8938], ["O", "2i", 0.0929, 0.3478, 0.3746], ["O", "2i", 0.0968, 0.9549, 0.1544], ["O", "2i", 0.1079, 0.4453, 0.65], ["O", "2i", 0.1196, 0.0649, 0.4238], ["O", "2i", 0.1347, 0.8591, 0.9029], ["O", "2i", 0.1943, 0.1563, 0.0548], ["O", "2i", 0.2144, 0.6535, 0.5506], ["O", "2i", 0.2601, 0.9413, 0.6892], ["O", "2i", 0.289, 0.7497, 0.171], ["O", "2i", 0.2931, 0.3566, 0.9541], ["O", "2i", 0.3069, 0.8424, 0.4465], ["O", "2i", 0.3162, 0.4563, 0.228], ["O", "2i", 0.3349, 0.2612, 0.7068], ["O", "2i", 0.3965, 0.5586, 0.8564], ["O", "2i", 0.4086, 0.043, 0.3452], ["O", "2i", 0.4625, 0.3392, 0.4938], ["O", "2i", 0.4779, 0.1412, 0.971], ["O", "2i", 0.4938, 0.7593, 0.7538]], "relaxed_in": "r²SCAN", "starting_structure": "a calculated one from the Materials Project"}, "ground_state": {"method": "r²SCAN", "program": "dft", "energy_above_hull_meV_per_atom": 33, "magnetic_order": "antiferromagnetic"}, "notes_on_the_results": {"notes": ["Electrons: 2.86 mₑ at 4° from [110], 4.55 at 5° from [101] and 110 at 7° from [1−1−1], with a harmonic mean of 5.18. Their density-of-states mass, with all bands and valleys, is 6.62 mₑ. At the edge's own wavevector, the next band of its spin lies 0.12 eV higher. Among the states within 0.1 eV of the edge, that vertical distance falls to zero.", "Holes: 2.69 mₑ at 4° from [110], 19.6 at 7° from the normal to the ab plane and 100 at 9° from [1−10], with a harmonic mean of 6.93. Their density-of-states mass, with all bands and valleys, is 8.24 mₑ. At the edge's own wavevector, the next band of its spin lies 0.08 eV lower. Among the states within 0.1 eV of the edge, that vertical distance falls to zero.", "The remaining notes are on the crystal's structure and ground state.", "Without a U, the gap in r²SCAN of a compound with moments on an open d shell can be several times too narrow."], "on_the_method": {"known_error": "We have no test on magnets or on bands as narrow as its electrons' and holes', whose masses depend strongly on the functional, and whose real carriers often hop as small polarons."}}, "run_times": {"this_property": ["r²SCAN single point with band energies, 20 runs (138 atoms, 48 k-points, spin-polarised): from 8.9 min (bands at 2 k-points) to 23 min (bands at 80 k-points) on 16 vCPUs (AMD EPYC), summing to 6.0 h.", "BoltzTraP2, band interpolation and Boltzmann transport (138 atoms, 22 bands, 709 irreducible k-points): 25 s on 4 vCPUs (AMD EPYC).", "Together these used 95 vCPU-hours."]}}